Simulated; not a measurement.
{"formula": "SnF4", "space_group": "I4/mmm", "property": "relaxed structure and ground state", "method": {"name": "vdW-DF3-opt2", "program": "VASP 6.6.1", "in_general": "The crystal is relaxed with density functional theory in VASP, a plane-wave PAW code, using vdW-DF3-opt2, a nonlocal van der Waals functional, with spin. DFT starts from a learned potential's guess (PET-MAD or PET-OMat) where that lies near the starting structure, and from the starting structure too where the guess goes far. A few collinear magnetic orders are tried wherever a moment survives, and the relaxation keeps the starting symmetry unless such an order lowers it. All this is at 0 K, for perfectly ordered crystals, without zero-point energy, spin–orbit coupling or a Hubbard U. VASP gives the energies, forces and stresses, and our own optimiser moves the atoms and the cell, with the stress corrected for the finite cutoff."}, "values": {"volume_Å3_per_atom": 13.31, "density_g_per_cm3": 4.86, "formation_energy_eV_per_atom": -2.473, "band_gap_eV": 3.18, "least_direct_gap_eV": 3.38, "magnetic_order": "none"}, "structure": {"cell": {"a": 4.113, "c": 7.871}, "sites": [["Sn", "2a", 0, 0, 0], ["F", "4c", 0, 0.5, 0], ["F", "4e", 0, 0, 0.2416]], "relaxed_in": "vdW-DF3-opt2", "starting_structure": "a measured one from the Crystallography Open Database", "before_relaxation": {"space_group": "I4/mmm", "cell": {"a": 4.05, "c": 7.93}, "sites": [["Sn", "2a", 0, 0, 0], ["F", "4c", 0, 0.5, 0], ["F", "4e", 0, 0, 0.237]]}}, "measured": ["Measured at an unlisted temperature: a = 4.050 Å and c = 7.930 Å (Naturwissenschaften 49, 254, 1962; COD 1528582). The relaxed volume is 2.4% larger. In the measured cell, the relaxed fractional coordinates put every atom within 0.04 Å of its measured place."], "notes_on_the_results": {"notes": ["Relaxed SnF₄: space group I4/mmm, 5 atoms in the primitive cell, 13.31 Å³ per atom, 4.86 g/cm³", "Neighbours: Sn has 6 F (2 at 1.90 and 4 at 2.06 Å) [SnF₆ octahedron]. F1 has 2 Sn at 2.06 Å (180° apart). F2 has 1 Sn at 1.90 Å.", "The strongest bonds, judged by their lengths, form layers, and the shortest contact between those is F–F at 2.89 Å.", "Formation energy: −2.473 eV per atom, from white Sn (space group I4_1/amd; vdW-DF3-opt2 puts this form 13 meV per atom lower than grey Sn) and F₂ molecules.", "Magnetism: no moments survive from a start with parallel spins.", "Band gap (vdW-DF3-opt2): 3.18 eV, indirect, from the zone-boundary point k = (0.5, 0.5, 0) to Γ. The least direct gap is 3.38 eV, at Γ. Here k is in the reciprocal axes of the conventional cell."]}, "run_times": {"this_calculation": ["VASP, vdW-DF3-opt2 single point (5 atoms, 75 k-points, spin-polarised, light settings): 25 s on 16 vCPUs (Intel Xeon).", "The learned potential PET-OMat, finite-difference Hessian to precondition DFT's relaxation, 2 runs (5 atoms): 7 to 9 s each on 4 vCPUs.", "VASP, vdW-DF3-opt2 relaxation, 2 runs (5 atoms): 43 s (75 k-points, 4 steps) and 66 s (288 k-points, 3 steps) on 16 vCPUs.", "VASP, vdW-DF3-opt2 single point with band energies (5 atoms, 128 k-points, bands at 97 k-points): 31 s on 16 vCPUs (Intel Xeon).", "Together these used 45 vCPU-minutes."]}}